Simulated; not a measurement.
{"formula": "K7US6", "space_group": "R3", "property": "band gap", "method": {"name": "HSE06, without phonons or spin–orbit coupling", "program": "dft", "known_error": "We have no test on such magnets, and in our tests on four magnetic dioxides of actinides HSE06 missed the measured gap by 0.3 eV on average."}, "notes": ["Whether the gap is direct is judged in the zone of the magnetic cell, which is twice as large as the crystal's primitive cell and folds its bands.", "Spin–orbit coupling, which is left out, splits a partly filled f shell, and may change this gap markedly.", "The remaining notes are on the crystal's structure and ground state.", "A partly filled 5f shell has several states in r²SCAN, and a calculation can end in one that is up to 0.1 eV per atom above the lowest, with another gap and another ranking of the magnetic orders.", "The ground state's moments on uranium are the spins alone, without the orbital moments that spin–orbit coupling brings. The real moments on uranium, and their order, may be quite different, or they may vanish.", "r²SCAN puts the filled 5f levels of uranium too high and the empty ones too low, so the real gap may be much wider than r²SCAN's.", "r²SCAN+rVV10 can choose the wrong magnetic order, or give one to a crystal that really has none."], "caution": "The crystal's structure or ground state is in some doubt; see the notes after the results.", "structure": {"cell": {"a": 8.683, "c": 19.547}, "sites": [["K", "3a", 0, 0, 0], ["K", "9b", 0.0043, 0.3956, 0.4452], ["K", "9b", 0.0218, 0.7539, 0.5791], ["U", "3a", 0, 0, 0.3432], ["S", "9b", 0.0025, 0.7429, 0.4162], ["S", "9b", 0.089, 0.3826, 0.9378]], "relaxed_in": "r²SCAN+rVV10", "starting_structure": "a calculated one from the Alexandria database"}, "values": {"band_gap_eV": 2.6, "gap_type": "indirect, but nearly direct", "least_direct_gap_eV": 2.61, "band_gap_with_spin_orbit_eV": null}, "ground_state": {"method": "r²SCAN+rVV10", "program": "dft", "energy_above_hull_meV_per_atom": 53, "band_gap_eV": 1.42, "band_gap_with_spin_orbit_eV": 1.21, "magnetic_order": "antiferromagnetic", "kind_of_order_is_decided_in_this_method": false}, "notes_on_the_results": {"notes": ["HSE06 with spin–orbit coupling isn't set up here for magnets. The change that the coupling makes in r²SCAN+rVV10 would leave a gap of 2.38 eV, but what it does to this partly filled shell there needn't hold in HSE06.", "The remaining notes are on the crystal's structure and ground state.", "The magnetic order is undecided, since the lowest states are too close to rank with confidence. The spins lie 8.2 Å or more apart and hardly couple, so they would be paramagnetic at all but the lowest temperatures."]}, "run_times": {"this_property": ["HSE06 single point with band energies, 2 runs (28 atoms, 8 k-points, bands at 6 k-points, spin-polarised): 14 min each on 32 vCPUs (Intel Xeon).", "PBEsol+U single point, 2 runs (28 atoms, 4 k-points, spin-polarised): 1.7 to 2.0 min each on 4 vCPUs (Intel Xeon).", "PBEsol+U search for the lowest filling of the orbitals (28 atoms, 4 k-points, spin-polarised, light settings): 97 s on 4 vCPUs (Intel Xeon).", "Together these used 15 vCPU-hours."]}}